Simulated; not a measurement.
{"formula": "Ta3Au", "space_group": "Pm-3n", "property": "magnetic ordering temperature, exchange couplings and magnons", "method": {"name": "r²SCAN linear response, with a classical Monte Carlo", "program": "The DFT code and UppASD 6.0.2"}, "notes": ["The spins are turned slightly, with all the electrons free to relax, and the energy is mapped on E = −Σ J e·e over pairs of unit vectors, so a positive J favours parallel spins.", "The Curie–Weiss temperature is much rougher than an ordering temperature, and can have the wrong sign where couplings compete.", "A coupling's neighbours are the number of such pairs that an atom of its first site has, on average.", "The values leave out spin–orbit coupling."], "caution": "Some of these results are doubtful; see the notes after them.", "structure": {"cell": {"a": 5.21}, "sites": [["Ta", "6c", 0.25, 0, 0.5], ["Au", "2a", 0, 0, 0]], "relaxed_in": "r²SCAN", "starting_structure": "a measured one from the Crystallography Open Database"}, "values": {"curie_temperature_K": 18, "mean_field_temperature_K": 19, "curie_weiss_temperature_K": 19, "model_keeps_the_order": true, "magnon_bandwidth_meV": 87, "mean_spins_with_what_they_induce_μB": {"Ta": 0.15}, "chief_couplings": [{"pair": "Ta–Ta", "distance_Å": 2.61, "neighbours": 2, "J_meV": -0.46}, {"pair": "Ta–Ta", "distance_Å": 3.19, "neighbours": 8, "J_meV": 0.16}, {"pair": "Ta–Ta", "distance_Å": 4.87, "neighbours": 16, "J_meV": 0.06}, {"pair": "Ta–Ta", "distance_Å": 5.21, "neighbours": 2, "J_meV": 0.15}, {"pair": "Ta–Ta", "distance_Å": 5.21, "neighbours": 4, "J_meV": 0.09}, {"pair": "Ta–Ta", "distance_Å": 5.83, "neighbours": 4, "J_meV": 0.14}, {"pair": "Ta–Ta", "distance_Å": 5.83, "neighbours": 4, "J_meV": 0.0}, {"pair": "Ta–Ta", "distance_Å": 6.11, "neighbours": 8, "J_meV": 0.08}, {"pair": "Ta–Ta", "distance_Å": 7.82, "neighbours": 2, "J_meV": 0.13}, {"pair": "Ta–Ta", "distance_Å": 7.82, "neighbours": 8, "J_meV": 0.0}]}, "ground_state": {"method": "r²SCAN", "program": "dft", "energy_above_hull_meV_per_atom": 54, "magnetic_order": "ferromagnetic", "kind_of_order_is_decided_in_this_method": false}, "notes_on_the_results": {"notes": ["No d or f shell in it has a moment of over 0.25 μB, so the model takes the atoms with the largest moments for its spins. Such moments needn't act as rigid spins, so its temperatures may be far off.", "In this calculation it is a metal.", "All of one atom's couplings add up to: Ta +4.91 meV. The model fades them out between 12 and 24 Å, and each sum is of the faded ones, though the chief couplings are given whole. Couplings that aren't listed change these sums markedly.", "In the model this order is stable against every small turn, so no spiral, canting or other order lies lower.", "Moments this small change their size as they turn, which the model leaves out, so the temperatures may be wrong by a factor of two or more. Couplings that oppose this order cancel 33% of those that favour it. The Monte Carlo's figure is sensitive to errors in that share.", "The magnons are from linear spin-wave theory without anisotropy, and the stiffness D of ħω = Dq² is 478 meV Å². That is an exchange stiffness A of 1.2 pJ/m. But the long waves depend too much on distant couplings for that to be given as a value. The higher magnons would be broadened by the electrons' spin flips. The model holds these small moments at a fixed size, so its magnons may be far off.", "The response is on a k-mesh of 686 points, with a smearing of 0.1 eV.", "A metal's distant couplings converge slowly. In our test on 142 metals of up to 16 atoms, by the force theorem, a k-mesh 1.5 times as fine, with the couplings faded out by 36 Å, changed the mean-field temperature by a median 1%. It changed those stiffnesses and magnon speeds that we would give as values by a median 3%, and one in ten by over 14%, and it reversed the order's stability against small turns in 9 of the metals.", "The remaining notes are on the crystal's structure and ground state.", "The magnetic order is undecided, since the lowest states are too close to rank with confidence. DFT often gives a metal weak moments that the real one lacks, so this one's may not be real."]}, "run_times": {"this_property": ["r²SCAN single point (8 atoms, 5×5×5 k-mesh, spin-polarised, light settings): 4 s on 4 vCPUs (AMD EPYC).", "r²SCAN single point with exchange couplings (8 atoms, 686 k-points, spin-polarised): 10 min on 16 vCPUs (Intel Xeon).", "UppASD, classical Heisenberg Monte Carlo temperature scan with the model's ground state and spin waves (6 spins and 7,362 couplings per cell, supercells of some thousands of spins): 5.8 min on 4 vCPUs (AMD EPYC).", "Together these used 3.1 vCPU-hours."]}}